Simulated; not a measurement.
{"material": "amorphous SiO₂/largely crystalline HfO₂ with an oxide layer of 50% P and 50% V, at 10.9×10¹⁴ cations/cm²", "family": "thinner and thicker dipole layers between amorphous silica and largely crystalline hafnia", "design": {"dopant": "P", "codopant": "V", "share": 50, "cations": 12}, "added_cations_1e14_per_cm2": {"P": 5.44, "V": 5.44}, "method": "Learned potentials made this structure. NEP89 quenched the two films, and PET-MAD relaxed them, and then, with every mass set to 25 u, melted the middle of the stack at 5000 K, held it at 3200 K for 4.5 ps, cooled it to 1400 K in 9 ps and then to 100 K, and relaxed it. r²SCAN at 500 eV (PAW, Γ point, dipole correction) then relaxed it for up to 12 steps, towards 0.12 eV/Å. Atoms tagged 0 stayed where the potentials put them, and those tagged 2 moved as one body. The undoped stacks' and crystalline oxides' values were calculated beforehand in the DFT code, with the same PAW files. A threshold shift is the vacuum step of a blank, which is the same stack with a layer of HfO₂, less this stack's. In trials with P alone, at eight cations a cell, no chain of bonds joined the silica to the hafnia in 3 of 16 cells. The shift of such a cell is that of two separate faces with the oxide between them, and not of a bonded gate stack. The blank's layer has as many cations as this one. What HSE06 adds to the blank is taken from a blank with eight. No cell was tested for whether bonds still join the silica to the hafnia.", "check_against_measurements": "At this dose the method failed its check. With La, Al and Y, mean shifts from the blank were 0.37 V off, where predicting no shift gives 0.29, though the three came out in the measured order. From the stack with no layer, which wasn't the check's zero, they were 0.20 V off. The measured values were interpolated or scaled from other doses, and the other elements and quantities are unchecked at this one. No measured shift was compared for P. No measured shift was compared for V.", "limits": "There is no silicon channel, gate metal or fixed charge, and the layer was put at the interface by hand. The potentials have no explicit long-range electrostatics. PET-MAD's energies favour large dipoles more than r²SCAN's do, so it probably exaggerates differences between layers. The slab's free faces can set its gap. The melt's height is fixed by an assumed volume for each oxide, which the added thickness mostly repeats.", "note": "This is one small glass. Its step scatters from glass to glass by 0.6 to 1.2 V, depending on the layer, so only the mean of many is a prediction. A state's shares are as the DFT code divides it among the atoms, and another division would give other shares.", "zero_of_the_shifts": "The blank only adds HfO₂ to HfO₂, which should shift nothing, yet its vacuum step lies 0.41 ± 0.05 V from that of the stack with no layer, for an unknown cause. So the zero of these shifts is unsure by about that much, and those from the blank were mostly more negative than the measured ones.", "r2SCAN": {"vacuum_step_hafnia_less_silica_eV": -1.309, "slab_gap_eV": 1.747, "highest_filled_state_shares": {"O": 0.94, "Si": 0.01, "Hf": 0.0, "V": 0.01, "P": 0.05}, "lowest_empty_state_shares": {"O": 0.28, "Si": 0.0, "Hf": 0.02, "V": 0.7, "P": 0.0}, "threshold_shift_V": -0.037, "largest_force_left_eV_per_angstrom": 0.052, "dopants": {"P": {"effective_coordination_number": 3.85, "oxygen_bond_angstrom": 1.533, "share_of_its_oxygens_on_Si": 0.1, "share_of_its_oxygens_on_Hf": 0.33}, "V": {"effective_coordination_number": 3.63, "oxygen_bond_angstrom": 1.716, "share_of_its_oxygens_on_Si": 0.08, "share_of_its_oxygens_on_Hf": 0.44}}, "Si_O_Si_bridges": 46, "oxygens_on_one_Si": 4, "O_O_bonds": 0}, "HSE06_on_that_structure": {"vacuum_step_hafnia_less_silica_eV": -1.434, "slab_gap_eV": 2.91}, "structure_from_the_learned_potentials": {"cell_angstrom": [10.5, 10.5, 32.0], "elements": "O Si Si Si O O O Si O O O O O O O Si O O Si Si O O Si O O Si O O Si O Si O Si O Si O O O Si O O O O O Si Si O O O Si O O O O Si O O Si O O O O O Si O Si O Si Si Si O O O O Hf O O O Hf Hf O Hf O Hf Hf O O Hf O O O O Hf O O O O Hf Hf O O O Hf O O Hf O O O O Hf O Hf Hf O O Hf Hf Hf O O O O O O O O O Hf O O Hf Hf Hf Hf O O O O Hf O O O O O V P O O V O O O P O O O O O O O O O O O V P V O O P V V O O O O P O O O O O P O O", "tags": "000101011001010100111011011100010111100000010000100101010111101011000101121212111112222212121112122222221121222112121211212212111121221211222111111111111111111111111111111111111111111111", "positions_angstrom": [[7.743, 0.365, 5.614], [9.655, 6.299, 8.233], [7.18, 1.645, 6.489], [8.261, 6.785, 10.99], [1.966, 5.513, 5.816], [3.02, 3.897, 9.794], [10.245, 7.582, 7.448], [2.565, 9.294, 10.325], [4.074, 8.852, 10.707], [6.762, 8.245, 5.42], [7.498, 1.3, 8.067], [2.29, 0.338, 10.824], [8.402, 5.485, 7.582], [5.795, 9.477, 12.464], [0.429, 5.288, 8.155], [9.932, 0.011, 12.558], [3.124, 0.401, 6.841], [3.268, 7.054, 7.578], [1.56, 8.197, 12.71], [3.704, 4.999, 10.747], [7.222, 5.567, 11.217], [9.973, 4.476, 5.863], [5.997, 5.567, 12.289], [5.17, 6.961, 12.41], [5.882, 6.712, 7.407], [10.058, 6.031, 13.233], [7.353, 8.09, 10.857], [7.118, 10.438, 10.211], [1.796, 0.036, 7.71], [5.55, 1.588, 6.29], [4.544, 6.226, 8.165], [1.61, 8.183, 11.061], [3.195, 3.532, 8.257], [9.232, 6.632, 9.728], [1.366, 3.974, 12.092], [10.457, 4.687, 12.424], [2.39, 5.204, 11.689], [1.057, 1.199, 8.605], [6.973, 10.341, 8.616], [4.412, 6.795, 5.28], [4.245, 4.676, 7.783], [9.366, 8.758, 5.428], [4.045, 2.17, 8.366], [6.627, 5.292, 13.768], [7.913, 9.271, 6.009], [8.308, 4.665, 6.185], [7.144, 5.593, 5.381], [2.264, 9.379, 8.756], [1.132, 2.771, 11.01], [2.872, 6.86, 6.001], [5.365, 10.351, 8.258], [4.366, 6.188, 9.801], [7.734, 9.245, 7.658], [3.146, 8.481, 13.117], [6.051, 6.814, 5.795], [10.242, 0.634, 11.072], [7.751, 3.126, 6.159], [7.159, 9.532, 11.557], [0.529, 9.404, 12.983], [4.792, 0.86, 17.511], [0.922, 6.902, 13.498], [1.903, 3.441, 7.245], [9.166, 6.991, 12.298], [0.908, 4.65, 6.722], [4.908, 4.5, 11.727], [4.539, 8.441, 12.222], [0.64, 10.018, 6.739], [0.274, 8.526, 6.248], [4.538, 0.976, 7.408], [1.051, 1.288, 10.325], [1.712, 7.989, 5.61], [8.406, 9.96, 12.484], [3.416, 7.26, 22.328], [2.164, 5.797, 24.898], [9.934, 2.448, 22.621], [10.137, 2.302, 24.692], [8.404, 8.682, 16.912], [2.165, 9.297, 24.901], [2.05, 3.797, 20.997], [4.876, 5.809, 22.627], [5.666, 0.494, 20.017], [10.105, 5.803, 22.451], [5.736, 2.901, 20.755], [3.631, 9.296, 26.299], [6.295, 0.553, 25.197], [7.41, 2.304, 24.899], [4.882, 5.802, 24.715], [6.295, 7.551, 25.197], [3.328, 1.989, 20.944], [4.926, 0.55, 26.671], [1.336, 5.684, 21.181], [7.741, 4.053, 26.715], [9.778, 9.054, 22.598], [6.046, 3.981, 23.071], [1.818, 1.243, 15.224], [7.408, 9.302, 24.902], [6.149, 0.728, 22.861], [3.63, 2.296, 26.299], [8.887, 2.301, 26.279], [10.18, 7.551, 26.646], [7.739, 0.554, 26.714], [10.136, 5.8, 24.692], [3.63, 5.796, 26.297], [4.882, 9.302, 24.716], [0.817, 7.621, 22.953], [2.017, 0.499, 21.605], [2.482, 7.546, 26.715], [7.926, 9.788, 21.019], [2.483, 4.046, 26.715], [4.926, 7.548, 26.672], [1.051, 0.546, 25.18], [0.608, 9.502, 21.173], [1.841, 7.75, 20.941], [1.051, 4.046, 25.177], [5.577, 8.65, 20.954], [2.482, 0.546, 26.72], [7.264, 4.287, 20.934], [8.887, 5.8, 26.279], [4.528, 2.167, 19.158], [3.533, 4.131, 22.401], [10.181, 4.048, 26.648], [8.844, 7.359, 22.472], [10.178, 0.551, 26.647], [4.926, 4.05, 26.673], [5.825, 7.588, 23.195], [4.883, 2.303, 24.716], [0.781, 0.639, 23.159], [9.028, 6.561, 17.99], [4.431, 9.02, 22.62], [8.797, 0.531, 23.023], [2.165, 2.295, 24.901], [2.685, 5.296, 18.074], [1.05, 7.547, 25.177], [8.886, 9.3, 26.279], [4.686, 2.407, 22.529], [7.41, 5.802, 24.9], [0.779, 3.977, 23.019], [10.46, 7.521, 19.903], [7.741, 7.551, 26.714], [6.295, 4.052, 25.198], [10.136, 9.301, 24.692], [7.536, 0.053, 18.36], [8.271, 2.154, 21.167], [6.136, 5.806, 21.161], [8.199, 3.268, 13.922], [0.013, 0.723, 15.546], [1.468, 2.478, 17.899], [0.679, 5.726, 18.36], [7.416, 8.018, 19.141], [2.569, 2.742, 15.018], [9.33, 5.351, 20.226], [3.009, 7.028, 19.261], [0.766, 2.177, 21.16], [10.038, 6.255, 19.183], [4.608, 5.353, 17.329], [6.359, 9.903, 16.24], [0.304, 1.782, 17.211], [8.785, 4.226, 22.44], [7.058, 4.794, 18.894], [3.495, 4.083, 19.484], [7.333, 4.472, 15.989], [2.481, 6.957, 16.774], [8.619, 0.57, 16.115], [9.063, 5.606, 14.493], [3.902, 9.242, 16.337], [6.197, 4.682, 17.432], [5.002, 9.954, 17.086], [6.37, 9.464, 19.784], [1.077, 3.456, 18.99], [4.124, 2.531, 14.908], [7.784, 7.472, 17.777], [3.02, 8.191, 17.769], [7.594, 0.736, 21.851], [5.647, 3.113, 17.767], [2.573, 1.566, 18.411], [6.734, 6.787, 17.007], [1.938, 3.405, 13.515], [7.788, 10.154, 16.946], [0.328, 9.718, 15.756], [1.825, 9.128, 18.214], [2.168, 3.485, 16.788], [5.115, 9.022, 18.353], [10.044, 1.014, 13.858], [7.827, 4.545, 14.518], [3.102, 9.372, 21.021], [3.602, 0.488, 22.925]]}, "structure_after_r2SCAN": {"cell_angstrom": [10.5, 10.5, 32.0], "elements": "O Si Si Si O O O Si O O O O O O O Si O O Si Si O O Si O O Si O O Si O Si O Si O Si O O O Si O O O O O Si Si O O O Si O O O O Si O O Si O O O O O Si O Si O Si Si Si O O O O Hf O O O Hf Hf O Hf O Hf Hf O O Hf O O O O Hf O O O O Hf Hf O O O Hf O O Hf O O O O Hf O Hf Hf O O Hf Hf Hf O O O O O O O O O Hf O O Hf Hf Hf Hf O O O O Hf O O O O O V P O O V O O O P O O O O O O O O O O O V P V O O P V V O O O O P O O O O O P O O", "tags": "000101011001010100111011011100010111100000010000100101010111101011000101121212111112222212121112122222221121222112121211212212111121221211222111111111111111111111111111111111111111111111", "positions_angstrom": [[7.743, 0.365, 5.614], [9.655, 6.299, 8.233], [7.18, 1.645, 6.489], [8.228, 6.862, 10.953], [1.966, 5.513, 5.816], [3.056, 3.875, 9.802], [10.245, 7.582, 7.448], [2.58, 9.324, 10.318], [4.09, 8.891, 10.7], [6.762, 8.245, 5.42], [7.498, 1.3, 8.067], [2.291, 0.366, 10.82], [8.402, 5.485, 7.582], [5.792, 9.529, 12.475], [0.429, 5.288, 8.155], [9.943, 0.038, 12.461], [3.124, 0.401, 6.841], [3.268, 7.054, 7.578], [1.562, 8.223, 12.665], [3.706, 5.018, 10.726], [7.188, 5.644, 11.159], [9.973, 4.476, 5.863], [5.986, 5.623, 12.255], [5.165, 7.012, 12.416], [5.882, 6.712, 7.407], [10.056, 6.094, 13.092], [7.329, 8.172, 10.824], [7.1, 10.502, 10.209], [1.796, 0.036, 7.71], [5.55, 1.588, 6.29], [4.544, 6.226, 8.165], [1.631, 8.196, 11.026], [3.195, 3.532, 8.257], [9.221, 6.678, 9.714], [1.284, 4.065, 11.947], [10.379, 4.831, 12.134], [2.359, 5.267, 11.597], [1.057, 1.199, 8.605], [6.973, 10.341, 8.616], [4.412, 6.795, 5.28], [4.245, 4.676, 7.783], [9.366, 8.758, 5.428], [4.045, 2.17, 8.366], [6.674, 5.345, 13.708], [7.913, 9.271, 6.009], [8.308, 4.665, 6.185], [7.144, 5.593, 5.381], [2.264, 9.379, 8.756], [1.094, 2.792, 10.946], [2.872, 6.86, 6.001], [5.365, 10.351, 8.258], [4.371, 6.205, 9.794], [7.734, 9.245, 7.658], [3.132, 8.528, 13.094], [6.051, 6.814, 5.795], [10.228, 0.602, 10.957], [7.751, 3.126, 6.159], [7.144, 9.606, 11.556], [0.485, 9.392, 12.91], [4.9, 1.12, 17.136], [0.927, 6.912, 13.421], [1.903, 3.441, 7.245], [9.114, 7.102, 12.273], [0.908, 4.65, 6.722], [4.892, 4.544, 11.736], [4.541, 8.492, 12.22], [0.64, 10.018, 6.739], [0.274, 8.526, 6.248], [4.538, 0.976, 7.408], [1.048, 1.298, 10.291], [1.712, 7.989, 5.61], [8.398, 10.044, 12.478], [3.516, 7.556, 21.974], [2.218, 6.046, 24.561], [9.96, 2.729, 22.305], [10.192, 2.551, 24.355], [8.514, 8.89, 16.531], [2.219, 9.547, 24.564], [2.077, 4.06, 20.649], [4.908, 6.081, 22.292], [5.733, 0.717, 19.634], [10.193, 6.093, 22.091], [5.772, 3.121, 20.421], [3.685, 9.545, 25.962], [6.349, 0.802, 24.86], [7.464, 2.554, 24.562], [4.937, 6.052, 24.378], [6.349, 7.8, 24.86], [3.369, 2.26, 20.604], [4.98, 0.799, 26.334], [1.457, 5.978, 20.876], [7.795, 4.302, 26.378], [9.918, 9.342, 22.261], [6.121, 4.227, 22.719], [2.02, 1.407, 15.029], [7.462, 9.552, 24.565], [6.201, 0.923, 22.492], [3.685, 2.545, 25.962], [8.942, 2.551, 25.942], [10.234, 7.801, 26.309], [7.794, 0.804, 26.377], [10.19, 6.05, 24.355], [3.684, 6.046, 25.96], [4.936, 9.551, 24.379], [0.912, 7.894, 22.621], [2.09, 0.754, 21.292], [2.537, 7.795, 26.378], [8.033, 10.066, 20.607], [2.537, 4.296, 26.378], [4.98, 7.797, 26.335], [1.105, 0.796, 24.843], [0.721, 9.755, 20.806], [1.971, 8.035, 20.567], [1.105, 4.296, 24.84], [5.699, 8.858, 20.561], [2.536, 0.795, 26.383], [7.277, 4.517, 20.663], [8.942, 6.05, 25.942], [4.562, 2.37, 18.823], [3.593, 4.386, 22.055], [10.235, 4.297, 26.311], [8.959, 7.66, 22.084], [10.232, 0.8, 26.31], [4.98, 4.299, 26.336], [5.903, 7.841, 22.848], [4.938, 2.552, 24.379], [0.82, 0.801, 22.829], [9.236, 6.798, 17.621], [4.56, 9.307, 22.252], [8.844, 0.773, 22.693], [2.22, 2.544, 24.564], [2.9, 5.659, 17.684], [1.104, 7.797, 24.84], [8.941, 9.55, 25.942], [4.727, 2.671, 22.189], [7.464, 6.051, 24.563], [0.819, 4.252, 22.691], [10.681, 7.795, 19.45], [7.795, 7.8, 26.377], [6.349, 4.301, 24.861], [10.19, 9.55, 24.355], [7.64, 0.249, 18.001], [8.306, 2.412, 20.856], [6.125, 6.028, 20.796], [8.202, 3.291, 13.676], [0.194, 0.898, 15.321], [1.484, 2.729, 17.639], [0.864, 5.853, 18.07], [7.515, 8.203, 18.745], [2.593, 2.988, 14.837], [9.488, 5.668, 19.903], [3.156, 7.363, 18.879], [0.826, 2.417, 20.928], [10.228, 6.489, 18.829], [4.79, 5.694, 17.001], [6.493, 10.166, 15.858], [0.368, 2.0, 16.893], [8.852, 4.51, 22.094], [7.201, 5.01, 18.616], [3.459, 4.365, 19.118], [7.492, 4.44, 15.836], [2.559, 7.298, 16.403], [8.772, 0.774, 15.782], [9.141, 5.572, 14.358], [4.035, 9.532, 15.919], [6.34, 4.912, 17.169], [5.132, 10.222, 16.692], [6.492, 9.703, 19.415], [0.965, 3.532, 18.787], [4.15, 2.98, 14.617], [7.956, 7.662, 17.404], [3.154, 8.528, 17.382], [7.66, 0.964, 21.5], [5.643, 3.409, 17.52], [2.64, 1.837, 18.074], [6.977, 6.91, 16.597], [1.729, 3.586, 13.441], [7.916, 10.366, 16.588], [0.48, 9.893, 15.586], [2.001, 9.503, 17.848], [2.168, 3.779, 16.556], [5.23, 9.267, 17.939], [10.221, 1.154, 13.633], [7.896, 4.548, 14.343], [3.228, 9.663, 20.676], [3.661, 0.768, 22.608]]}, "run_times": ["melt and quench of 2 cells with the learned potential PET-MAD, 64 runs (186 atoms): 2,482 to 6,458 s each on 4 vCPUs (AMD EPYC, Intel Xeon).", "r²SCAN relaxation, 127 runs (186 atoms): 178 to 1,046 s each on 16 vCPUs (AMD EPYC, Intel Xeon).", "HSE06 single point, 4 runs (186 atoms): 775 to 1,343 s each on 16 vCPUs (AMD EPYC, Intel Xeon)."]}